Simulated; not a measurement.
{"formula": "TiV6Mo3", "space_group": "P2_1/m", "property": "Bader charges", "method": {"name": "r²SCAN, with Bader's analysis of the density", "program": "our DFT code", "known_error": "In our tests on over 100 crystals, our DFT code's and VASP's mean charges of an element differed by 0.01 e in the median, and by about 0.3 e at most, in perchlorates, where our DFT code's match a calculation with all the electrons."}, "notes": ["Sites are numbered by element in the order of the structure's list, and are given only where an element's atoms differ by 0.05 e or more.", "A Bader charge is not an oxidation state: in a salt it's usually smaller, and in an alloy it also counts how the atoms share the space.", "Our own script averages the atoms' charges, and gives any maximum of the density on a bond between two like atoms of a non-metal or metalloid to those atoms.", "Electrons between the atoms, as in an electride, count as an atom's unless the density has a maximum there.", "The remaining notes are on the crystal's structure and ground state.", "r²SCAN can give a metal moments that are too large, or that the real one lacks, and can choose the wrong order."], "structure": {"cell": {"a": 7.541, "b": 4.286, "c": 9.2, "beta": 105.73}, "sites": [["Ti", "2e", 0.0493, 0.25, 0.3994], ["V", "2e", 0.1619, 0.25, 0.7112], ["V", "2e", 0.3511, 0.25, 0.2986], ["V", "2e", 0.552, 0.25, 0.9011], ["V", "2e", 0.737, 0.25, 0.4954], ["V", "2e", 0.8556, 0.25, 0.7913], ["V", "2e", 0.9468, 0.25, 0.0951], ["Mo", "2e", 0.2448, 0.25, 0.0056], ["Mo", "2e", 0.4514, 0.25, 0.6016], ["Mo", "2e", 0.6513, 0.25, 0.1975]], "relaxed_in": "r²SCAN", "starting_structure": "a calculated one from the Alexandria database"}, "values": {"mean_charges_e": {"Ti": 0.88, "V": 0.28, "Mo": -0.86}, "charges_of_unlike_sites_e": {"V1": 0.17, "V2": 0.38, "V3": 0.59, "V4": 0.15, "V5": 0.08, "V6": 0.34, "Mo1": -0.93, "Mo2": -0.85, "Mo3": -0.81}, "mean_basin_volumes_Å3": {"Ti": 11.7, "V": 12.6, "Mo": 18.6}}, "ground_state": {"method": "r²SCAN", "program": "our DFT code", "energy_above_hull_meV_per_atom": 29, "magnetic_order": "antiferromagnetic"}, "run_times": {"this_property": ["Our DFT code, r²SCAN single point with Bader charges (20 atoms, 320 k-points, spin-polarised): 8.2 min on 16 vCPUs (AMD EPYC)."]}}